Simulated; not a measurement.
{"formula": "CsRe(PO4)2", "space_group": "P-3", "property": "relaxed structure and formation energy", "method": {"name": "r²SCAN", "program": "dft", "known_error": "On oxides and halides in our tests, it missed measured formation enthalpies by 0.07 eV per atom and volumes by 1% on average. Its competing phases and elements may have used any of our builds. Put on one zero, their energies agreed within 0.13 meV per atom in nine of ten, but about one magnetic run in fifty ended in another state."}, "notes": ["A learned potential took the relaxation's first steps, and DFT finished it. No distortion of lower symmetry was looked for, except any that an order of spins or orbitals brings, so the crystal may be unstable against one.", "The values with spin–orbit coupling rest on a further run, with no atom moved and the spins started along c. All the others leave it out.", "The hull is built from a list of measured and predicted phases of these elements, in the same method. Most of those were relaxed by a learned potential and then loosely by DFT, which in a few left the potential's cell as it was.", "In our tests the cohesive energies of 22 transition metals missed by 0.4 eV per atom on average, and a compound carries its elements' errors in proportion.", "A label such as O1 counts that element's sites, in the structure's order.", "The formation energy is relative to bcc Cs, hcp Re, black P (measured enthalpies usually start from red P or else from white P, which lies higher) and O₂ molecules.", "Our list of phases has no other structure of this formula, so none was compared.", "Its gap is called direct or indirect in the zone of the magnetic cell, which is twice as large as the crystal's primitive cell and folds its bands.", "The magnetic orders were compared without spin–orbit coupling, which is strong on Re, and can change which is lowest.", "r²SCAN can choose the wrong magnetic order, or give one to a crystal that really has none."], "caution": "Some of these results are doubtful; see the notes after them.", "values": {"formation_energy_eV_per_atom": -2.172, "energy_above_hull_meV_per_atom": 20, "cohesive_energy_eV_per_atom": 5.31, "band_gap_eV": 0.43, "gap_is_direct": false, "least_direct_gap_eV": 0.55, "density_g_per_cm3": 4.45, "volume_Å3_per_atom": 15.83, "magnetic_order": "antiferromagnetic", "kind_of_order_is_decided_in_this_method": false, "net_moment_μB_per_formula_unit": 0.0, "formation_energy_with_spin_orbit_eV_per_atom": -2.167, "band_gap_with_spin_orbit_eV": 0.39, "dimensions_of_bonding": 3, "is_polar": false, "nearest_neighbours_Å": {"P–O": 1.48, "Re–O": 1.95, "Cs–O": 3.14}, "neighbours": {"Cs": "6 O at 3.14 Å [CsO₆ octahedron, angles 78 to 102°; 6 more O at 3.80 Å]", "Re": "6 O at 1.95 Å [ReO₆ octahedron]", "P": "4 O (1 at 1.48 and 3 at 1.56 Å)", "O1": "1 P at 1.48 Å and 3 Cs at 3.14 Å", "O2": "1 P at 1.56 Å and 1 Re at 1.95 Å (P–O–Re 141°)"}, "lowest_mixture_of_other_formulas": [{"formula": "RePO5", "space_group": "C2/c", "share_of_atoms": 0.583, "formation_energy_eV_per_atom": -2.006, "structure_is_from": "the Materials Project"}, {"formula": "CsPO3", "space_group": "P2_1/c", "share_of_atoms": 0.417, "formation_energy_eV_per_atom": -2.452, "structure_is_from": "the Materials Project"}], "energy_above_that_mixture_meV_per_atom": 20}, "structure": {"cell": {"a": 4.88, "c": 9.211}, "sites": [["Cs", "1a", 0, 0, 0], ["Re", "1b", 0, 0, 0.5], ["P", "2d", "1/3", "2/3", 0.3122], ["O", "2d", "1/3", "2/3", 0.1514], ["O", "6g", 0.0632, 0.3492, 0.3754]], "relaxed_in": "r²SCAN", "before_relaxation": {"source": "a calculated one, made by putting other elements into a structure from the Materials Project or the Crystallography Open Database and relaxing it with the learned potential PET-OMat", "space_group": "P-3", "cell": {"a": 4.989, "c": 9.384}, "sites": [["Cs", "1a", 0, 0, 0], ["Re", "1b", 0, 0, 0.5], ["P", "2d", "1/3", "2/3", 0.3142], ["O", "2d", "1/3", "2/3", 0.1548], ["O", "6g", 0.0753, 0.3495, 0.3766]]}}, "notes_on_the_results": {"notes": ["Through its 6 O, Re shares corners with 6 P. Through its 4 O, P shares corners with 3 Re. That count leaves out Cs.", "The magnetic order is undecided, since the lowest states are too close to rank with confidence.", "The gap depends on the order: in r²SCAN and on the same k-points, another state, with a net moment of 2.0 μB per formula unit, has no gap.", "Without a U, the gap in r²SCAN of a compound with moments on an open d shell can be several times too narrow."]}, "run_times": {"relaxation_and_ground_state": ["r²SCAN single point, 2 runs (12 atoms, spin-polarised): 8 s (48 k-points) and 1.9 min (576 k-points) on 4 vCPUs (AMD EPYC).", "r²SCAN relaxation (12 atoms, 243 k-points, spin-polarised, 8 steps): 92 s on 4 vCPUs (Intel Xeon Platinum 8259CL).", "r²SCAN single point (12 atoms, 196 k-points, light settings): 16 s on 4 vCPUs (Intel Xeon).", "r²SCAN single point, 6 runs (spin-polarised): from 3 s (12 atoms, 196 k-points, light settings) to 84 s (24 atoms, 288 k-points) on 16 vCPUs, summing to 2.5 min.", "r²SCAN single point with band energies, 3 runs (24 atoms, spin-polarised): from 16 s (32 k-points, bands at 14 k-points) to 3.0 min (288 k-points, bands at 176 k-points) on 16 vCPUs (Intel Xeon), summing to 5.3 min.", "r²SCAN+SOC single point with band energies (24 atoms, 32 k-points, bands at 14 k-points): 65 s on 16 vCPUs (Intel Xeon).", "Together these used 2.6 vCPU-hours."]}}